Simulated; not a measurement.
{"formula": "Ac4RhIr2", "space_group": "C2/m", "property": "orbital make-up of the electronic states", "method": {"name": "r²SCAN, with Löwdin's projections of the states", "program": "our DFT code", "known_error": "In our tests on 61 crystals, our DFT code and VASP agreed within 0.05 eV on a centre and 1 point on a share nine times in ten, but another choice of orbitals often changes a share by 10 to 60% of itself, and typically moves a centre by 0.1 eV, or by 0.3 for an early metal's d and 0.7 for a metal's p."}, "notes": ["Our DFT code projects the states on free atoms' orbitals, made orthogonal by Löwdin's method, and our own script averages over energy, so counts and shares are approximate.", "A shell's centre is the mean energy of the middle 80% of its filled states, over all its element's atoms, and its marks are the means around their 10% and 90% points. Its count includes its share of the bonds, so a formally empty shell has one too.", "Energies are from the Fermi level, and states are counted down to −12 eV, or −17 for Ac 6d. A shell may have gaps between its marks, so its centre is a mean and needn't be a level. Weight in a distant band can pull a mark far out, and the centre too.", "Densities of states are of both spins, and are converged to about 5%, except beside narrow peaks and in dips. Those at the Fermi level are averaged over about 0.1 eV, so beside a steep edge they take in its tail.", "The rest of the states lies in shells that aren't named, such as most elements' outer s, or in no orbital, as between the atoms. Most metals' empty p shells aren't projected on, so their neighbours' counts and shares take in part of that weight.", "The d shell of Ac is wide enough to take in part of the neighbours' states, so its weight in the filled states and at the Fermi level can be too high.", "The f shell of Ac is empty in the free atom, so its count is mixed in from other states, and its weight in the filled states and at the Fermi level depends much on the projection.", "These states are calculated without spin–orbit coupling, which would split Ir 5d."], "structure": {"cell": {"a": 15.002, "b": 4.491, "c": 7.632, "beta": 120.46}, "sites": [["Ac", "4i", 0.1349, 0, 0.7993], ["Ac", "4i", 0.3739, 0, 0.706], ["Rh", "2a", 0, 0, 0], ["Ir", "4i", 0.2409, 0, 0.2399]], "relaxed_in": "r²SCAN", "starting_structure": "a calculated one from the Alexandria database"}, "values": {"filled_shells": {"Ac 6d": {"electrons_per_atom": 2.1, "centre_eV": -2.37, "lower_mark_eV": -4.9, "upper_mark_eV": -0.6}, "Ac 5f": {"electrons_per_atom": 0.3, "centre_eV": -2.22, "lower_mark_eV": -3.3, "upper_mark_eV": -0.7}, "Rh 4d": {"electrons_per_atom": 8.4, "centre_eV": -2.18, "lower_mark_eV": -3.2, "upper_mark_eV": -1.4}, "Ir 5d": {"electrons_per_atom": 8.0, "centre_eV": -2.49, "lower_mark_eV": -3.2, "upper_mark_eV": -1.6}}, "states_at_the_fermi_level_per_eV_per_atom": 0.51, "mean_states_per_eV_per_atom_in_ranges_from_the_fermi_level": {"−1.5 to 0 eV": 0.47, "−0.3 to 0 eV": 0.43, "0 to 0.3 eV": 0.63, "0 to 1.5 eV": 0.87}, "shares_at_the_fermi_level_percent": {"Ac 6d": 56, "Ac 5f": 9, "Ir 5d": 7, "Rh 4d": 5, "the rest": 22}, "states_at_the_fermi_level_per_eV_per_atom_of_its_element": {"Ac 6d": 0.51, "Ac 5f": 0.084, "Rh 4d": 0.19, "Ir 5d": 0.13}}, "ground_state": {"method": "r²SCAN", "program": "our DFT code", "energy_above_hull_meV_per_atom": 6, "magnetic_order": "none"}, "notes_on_the_results": {"notes": ["Within 1.5 eV of the Fermi level the density of states, per eV and atom and averaged over about 0.1 eV, is highest (1.30) at the lower end of that range. Within 1.5 eV of the Fermi level it is lowest (0.29) at −0.40 eV."]}, "run_times": {"this_property": ["Our DFT code, r²SCAN single point with density of states (7 atoms, 486 k-points, 2,560-point k-mesh for the density of states): 1.9 min on 16 vCPUs (Intel Xeon)."]}}